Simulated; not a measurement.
{"material": "amorphous Hf₂Si₂O₅N₂", "defect": "Sn in place of Si", "method": "These results are calculated by density functional theory, in the hybrid HSE06 unless a key names another functional. The film is modelled by 6 periodic cells, with no surface, which were chosen from 12 for a low energy, a wide gap and few dangling bonds. First the learned potential PET-MAD-S 1.6 quenched them from the melt at about 70 K/ps, with springs to keep hot anions from pairing. r²SCAN then aged each by keeping whichever of over 100 local disturbances lowered it, and r²SCAN+rVV10 relaxed it to zero stress. Plain r²SCAN then relaxed its atoms once more. Each site is a random Si atom of a cell. The film only relaxes about the defect, and isn't melted or annealed with it, so an impurity that was there during growth may be bonded otherwise. Our plane-wave PAW DFT code relaxed each charge at fixed volume and spin, first in r²SCAN (500 eV) from distorted starts and from the neighbouring charges' structures, and then in HSE06 (450 eV) from the best of those, at Γ. Spin–orbit coupling and zero-point motion are left out. Charged cells have Kumagai and Oba's correction, and vertical levels that of Gake et al., both in our own code, with the film's dielectric constants from perturbation theory in r²SCAN, at Γ in one to three of its cells.", "known_error": "In our tests, mostly on vacancies, H and main-group guests in oxides and nitrides, a site's thermodynamic level in HSE06 moved by 0.05 eV in VASP at the same structures (root mean square), by 0.2 in a cell four times as large, and by 0.2 with 60% more starts, which moved a mean of six sites by 0.1. Most hardly moved, and a few by 1 eV or more. Those starts moved HSE06's vertical levels by 0.4 eV, and formation energies in both HSE06 and r²SCAN by 0.2, apart from two sites in Si₃N₄. Where we compared them, HSE06's gaps of such cells lay from about 1.5 eV under measured ones (SiO₂ and AlN) to about 1 over (Nb₂O₅), so whether a level near an edge is in a real film's gap isn't settled.", "check_against_measurements": "We found no measured level of an identified defect in an amorphous nitride. In HSE06, eleven vertical levels in amorphous oxides were 0.9 eV from measured absorption, photoemission and detrapping energies (root mean square), which misses our bar of 0.6, though an absorption also has the attraction that these leave out. The error in a change was 1.2 eV, against 2.1 for predicting none. HSE06's thermodynamic levels in two silicate glasses failed against redox potentials in melts: under 80% of pairs were in order, and changes were worse than predicting none. A melt compensates each charge and these cells don't, and the errors follow the defect's charge, by about 1 eV for each unit.", "definitions": "A level is the Fermi level at which two relaxed charges are equal in energy, whatever barrier lies between them. A vertical level keeps the atoms of its first charge, and has no attraction between electron and hole. Each method's edges are its own highest filled and lowest empty levels of the same cell with nothing added. They can be tail states, and they and the film's own traps can lie on the miscoordinated atoms that a fast quench leaves. U is the level at which a charge gains an electron less that at which it loses one. It is given only at sites where every carrier is on or beside the defect, and the spin on the Sn changes in both steps with no bond between anions made or broken, so its mean needn't be the difference of the mean levels. A carrier counts as spread if under about half of it lies in a sphere of 15 atoms' volume. So small a cell can't hold a shallow, hydrogen-like state. A state with no unpaired electron is spin-restricted. Each method has its own state of each charge, which is the lowest that it found, except that one with a spread carrier has to be 0.7 eV lower to count, and one with a carrier trapped elsewhere 0.5 eV. Charges that weren't tried can be lower, as the film itself can trap further carriers. A bond is any contact within 0.45 Å of the covalent radii's sum that no third atom bridges at over 80°. Formation energies have the Fermi level at the method's own valence edge, and exchange atoms with grey Sn and Si. They leave out what the glass itself gained, where undoing the defect shows a gain. If the Sn held all the change, its formal valence would be the charge plus 4. An atom's spin or share is that in its Voronoi cell.", "charges_tried": ["+1", "0", "−1", "−2"], "site": "3 of 6", "place_angstrom": [1.39, 4.95, 10.96], "bonds_of_the_Si_that_was_there_in_r2scan": "O at 1.68, N at 1.69, O at 1.69, N at 1.71 Å", "the_host_cells_atoms_by_number_of_bonds_in_r2scan": {"Hf": {"5": 3, "6": 10, "7": 6, "8": 1}, "N": {"3": 8, "4": 12}, "O": {"2": 19, "3": 29, "4": 2}, "Si": {"4": 20}}, "structure_before_relaxing_made_from_the_r2scan_host": {"lattice_angstrom": [[11.173, -0.176, -0.069], [-0.179, 10.905, -0.076], [-0.07, -0.076, 11.481]], "positions_angstrom": {"Hf1": [9.82, 8.28, 0.69], "Hf2": [6.39, 10.63, 3.7], "Hf3": [3.21, 0.43, 2.74], "Hf4": [1.34, 8.07, 3.59], "Hf5": [1.79, 8.19, 10.33], "Hf6": [5.56, 7.29, 6.98], "Hf7": [5.02, 3.92, 2.46], "Hf8": [0.6, 6.17, 7.95], "Hf9": [10.5, 5.46, 2.31], "Hf10": [8.42, 5.91, 7.16], "Hf11": [3.77, 10.14, 5.66], "Hf12": [1.84, 3.45, 2.27], "Hf13": [9.34, 8.34, 8.86], "Hf14": [0.58, 10.73, 4.97], "Hf15": [7.4, 6.37, 3.82], "Hf16": [4.96, 10.08, 8.61], "Hf17": [9.96, 3.58, 8.81], "Hf18": [3.8, 6.68, 1.12], "Hf19": [6.39, 7.44, 10.22], "Hf20": [0.14, 4.32, 5.33], "N21": [3.0, 10.17, 9.88], "N22": [1.26, 10.11, 2.89], "N23": [10.41, 0.23, 6.31], "N24": [4.33, 10.01, 3.67], "N25": [6.77, 5.69, 5.77], "N26": [5.77, 7.52, 0.62], "N27": [3.21, 7.57, 2.92], "N28": [-0.15, 3.75, 3.24], "N29": [8.05, 8.77, 10.76], "N30": [10.16, 4.67, 6.95], "N31": [0.41, 4.94, 9.56], "N32": [5.6, 9.84, 10.6], "N33": [5.9, 3.23, 7.0], "N34": [0.13, 6.4, 4.53], "N35": [2.65, 0.86, 4.87], "N36": [6.21, 8.26, 3.45], "N37": [6.58, 3.26, 1.05], "N38": [10.32, 7.41, 7.2], "N39": [2.17, 6.42, 11.23], "N40": [5.38, 3.5, 9.83], "O41": [4.33, 7.89, 5.35], "O42": [5.39, 3.59, 4.41], "O43": [4.85, 5.0, 0.46], "O44": [5.8, 5.7, 2.91], "O45": [6.05, 0.85, 8.27], "O46": [3.55, 0.02, 7.58], "O47": [10.53, 1.79, 8.65], "O48": [4.35, 5.33, 6.32], "O49": [3.27, 4.53, 8.61], "O50": [7.12, 5.39, 10.91], "O51": [9.33, 2.32, 4.76], "O52": [8.28, 7.71, 2.04], "O53": [7.72, 0.86, 0.13], "O54": [3.26, 2.95, 6.56], "O55": [5.73, 0.74, 5.55], "O56": [3.17, 4.92, 2.18], "O57": [9.19, 3.77, 10.67], "O58": [1.89, 7.54, 8.53], "O59": [3.61, 2.39, 2.49], "O60": [2.57, 3.73, 10.94], "O61": [8.31, -0.14, 4.65], "O62": [9.6, 10.22, 8.66], "O63": [3.36, 8.66, 0.29], "O64": [2.17, 3.65, 4.31], "O65": [8.97, 2.17, 2.0], "O66": [6.62, 1.28, 2.65], "O67": [8.96, 6.23, 9.4], "O68": [0.69, 4.64, 0.92], "O69": [8.75, 5.17, 3.04], "O70": [10.76, 0.79, 3.36], "O71": [9.62, 6.13, 0.47], "O72": [10.89, 8.16, 10.39], "O73": [1.35, 1.44, 1.63], "O74": [0.79, 2.49, 5.97], "O75": [1.96, 9.22, 5.37], "O76": [1.73, 5.15, 6.59], "O77": [4.94, 7.91, 8.85], "O78": [6.12, 5.7, 8.39], "O79": [7.99, 1.48, 6.75], "O80": [5.44, 9.36, 6.83], "O81": [8.77, 7.02, 5.28], "O82": [7.54, 7.78, 7.85], "O83": [10.33, 10.18, 1.06], "O84": [6.92, 9.84, 1.54], "O85": [10.72, 8.76, 4.64], "O86": [3.07, 1.92, 9.27], "O87": [7.95, 4.03, 8.35], "O88": [1.12, 0.15, 8.35], "O89": [0.06, 7.61, 2.02], "O90": [4.17, 0.23, 1.01], "Si91": [2.61, 0.43, 8.86], "Si92": [5.66, 4.38, 5.75], "Si93": [6.31, 4.06, 8.46], "Si94": [2.3, 2.42, 5.38], "Si95": [6.02, 4.16, 11.29], "Si96": [10.72, 0.36, 7.96], "Si97": [0.38, 0.22, 2.14], "Si98": [9.03, 0.92, 5.64], "Si99": [10.34, 7.39, 5.42], "Si100": [8.78, 5.3, 10.76], "Si101": [3.14, 4.48, 7.02], "Si102": [9.96, 2.28, 3.25], "Si103": [7.15, 10.2, -0.09], "Si104": [4.07, 10.05, -0.21], "Si105": [6.72, 8.21, 1.81], "Si106": [4.5, 8.25, 3.76], "Si107": [7.47, 1.9, 1.4], "Si108": [3.61, 3.38, 9.73], "Si109": [6.37, 1.56, 6.84], "Sn110": [1.39, 4.95, 10.96]}}, "gap_in_hse06_ev": 4.3, "gap_in_r2scan_ev": 3.34, "levels": [{"charges": "+1/0", "above_valence_edge_in_hse06_ev": 0.91, "below_conduction_edge_in_hse06_ev": 3.4, "above_valence_edge_in_r2scan_ev": 0.34, "notes_on_hse06": ["Here a carrier lies mainly on the film's atoms beyond the defect's first neighbours at charge +1, in a trap that the film has anyway or that the defect made."]}, {"charges": "0/−1", "above_valence_edge_in_hse06_ev": 3.91, "below_conduction_edge_in_hse06_ev": 0.39, "above_valence_edge_in_r2scan_ev": 3.12}, {"charges": "−1/−2", "above_valence_edge_in_hse06_ev": 2.01, "below_conduction_edge_in_hse06_ev": 2.3, "above_valence_edge_in_r2scan_ev": 1.48}, {"charges": "0/−2", "above_valence_edge_in_hse06_ev": 2.96, "below_conduction_edge_in_hse06_ev": 1.34, "above_valence_edge_in_r2scan_ev": 2.3}], "vertical_levels": [{"from_charge": "−1", "to_charge": "0", "above_valence_edge_in_hse06_ev": 2.17, "below_conduction_edge_in_hse06_ev": 2.14}, {"from_charge": "−1", "to_charge": "−2", "above_valence_edge_in_hse06_ev": 4.55, "below_conduction_edge_in_hse06_ev": -0.25, "notes_on_hse06": ["Here it lies within the conduction band."]}, {"from_charge": "−2", "to_charge": "−1", "above_valence_edge_in_hse06_ev": 0.53, "below_conduction_edge_in_hse06_ev": 3.77}], "u_by_charge_in_hse06_ev": {"−1": -1.91}, "states_in_hse06": [{"charge": "+1", "unpaired_electrons": 1, "carriers": "some trapped elsewhere in the film", "lowest_of_the_charges_tried_at_fermi_levels": "below 0.91 eV", "formation_energy_in_r2scan_ev": 3.77, "correction_included_in_hse06_ev": 0.26, "bonds_of_the_added_Sn": "N at 1.94, N at 1.96, O at 1.97, O at 1.99 Å", "atoms_with_most_spin": [{"atom": "N26", "spin": 0.81, "from_the_added_atom_angstrom": 5.2, "bonds": "Si at 1.74, Hf at 2.21, Hf at 2.27 Å"}], "other_minima": [{"uncorrected_energy_over_this_in_hse06_ev": 0.61, "unpaired_electrons": 1, "carriers": "on or beside the defect"}], "unpaired_electrons_tried_in_either_method": [1], "starts": {"HSE06": 4, "r²SCAN": 8}, "largest_force_ev_per_angstrom": 0.019, "relaxed_positions_of_atoms_that_moved_over_0.15_angstrom": {"Hf8": [0.57, 6.3, 7.8], "Hf17": [9.89, 3.58, 8.63], "Hf19": [6.57, 7.34, 9.97], "N30": [10.09, 4.74, 6.83], "N31": [0.21, 5.04, 9.3], "N39": [2.24, 6.56, 11.28], "O44": [5.73, 5.8, 2.79], "O51": [9.22, 2.21, 4.75], "O60": [2.76, 3.47, 11.03], "O61": [8.27, -0.26, 4.77], "O67": [8.77, 6.37, 9.46], "O68": [0.57, 4.54, 1.12], "Si108": [3.7, 3.26, 9.74]}}, {"charge": "0", "unpaired_electrons": 0, "lowest_of_the_charges_tried_at_fermi_levels": "above 0.91 eV and below 2.96 eV", "formation_energy_in_r2scan_ev": 4.12, "bonds_of_the_added_Sn": "N at 1.94, N at 1.96, O at 1.97, O at 1.99 Å", "unpaired_electrons_tried_in_either_method": [0], "starts": {"HSE06": 1, "r²SCAN": 8}, "largest_force_ev_per_angstrom": 0.035, "relaxed_positions_of_atoms_that_moved_over_0.15_angstrom": {"Hf8": [0.59, 6.3, 7.82], "Hf17": [9.92, 3.57, 8.63], "Hf19": [6.51, 7.31, 10.14], "N31": [0.26, 5.02, 9.3], "N32": [5.59, 10.0, 10.62], "N39": [2.31, 6.57, 11.26], "O51": [9.19, 2.2, 4.73], "O57": [9.25, 3.78, 10.53], "O60": [2.76, 3.45, 11.02], "O61": [8.26, -0.29, 4.75], "O67": [8.8, 6.35, 9.46], "O68": [0.59, 4.55, 1.13], "O86": [3.13, 1.85, 9.14], "Si108": [3.71, 3.24, 9.72]}}, {"charge": "−1", "unpaired_electrons": 1, "carriers": "on or beside the defect", "formation_energy_in_r2scan_ev": 7.24, "correction_included_in_hse06_ev": -0.03, "bonds_of_the_added_Sn": "N at 2.02, O at 2.06, N at 2.09, O at 2.15 Å", "atoms_with_most_spin": [{"atom": "Sn110", "spin": 0.41}, {"atom": "N31", "spin": 0.17, "from_the_added_atom_angstrom": 2.1, "bonds": "Hf at 1.95, Hf at 2.07, Sn at 2.09 Å"}, {"atom": "O60", "spin": 0.14, "from_the_added_atom_angstrom": 2.2, "bonds": "Si at 1.59, Sn at 2.15 Å"}], "unpaired_electrons_tried_in_either_method": [1], "starts": {"HSE06": 1, "r²SCAN": 13}, "largest_force_ev_per_angstrom": 0.048, "relaxed_positions_of_atoms_that_moved_over_0.15_angstrom": {"Hf8": [0.61, 6.42, 7.72], "Hf10": [8.43, 6.01, 7.05], "Hf17": [9.98, 3.7, 8.61], "Hf19": [6.55, 7.28, 10.13], "N28": [-0.18, 3.75, 3.39], "N30": [10.12, 4.77, 6.75], "N31": [0.08, 5.39, 9.29], "N32": [5.55, 10.03, 10.63], "N38": [10.25, 7.55, 7.12], "N40": [5.56, 3.41, 9.82], "O46": [3.48, -0.13, 7.58], "O47": [10.61, 1.9, 8.54], "O49": [3.31, 4.38, 8.74], "O51": [9.15, 2.17, 4.72], "O57": [9.28, 3.83, 10.52], "O60": [3.01, 3.35, 11.17], "O61": [8.24, -0.33, 4.77], "O67": [8.7, 6.45, 9.51], "O68": [0.65, 4.68, 1.21], "O86": [3.19, 1.81, 9.16], "O87": [8.0, 4.17, 8.25], "Si108": [3.8, 3.17, 9.8], "Sn110": [1.36, 4.67, 10.78]}}, {"charge": "−2", "unpaired_electrons": 0, "carriers": "on or beside the defect", "lowest_of_the_charges_tried_at_fermi_levels": "above 2.96 eV", "formation_energy_in_r2scan_ev": 8.71, "correction_included_in_hse06_ev": 0.19, "bonds_of_the_added_Sn": "N at 2.03, N at 2.04, O at 2.09, Hf at 3.18, Hf at 3.21 Å", "unpaired_electrons_tried_in_either_method": [0, 2], "starts": {"HSE06": 1, "r²SCAN": 31}, "largest_force_ev_per_angstrom": 0.007, "relaxed_positions_of_atoms_that_moved_over_0.15_angstrom": {"Hf4": [1.28, 7.81, 3.65], "Hf8": [0.61, 6.4, 7.64], "Hf9": [10.56, 5.32, 2.08], "Hf12": [1.95, 3.51, 2.37], "Hf13": [9.25, 8.51, 8.97], "Hf15": [7.56, 6.44, 3.86], "Hf17": [10.03, 3.65, 8.48], "Hf19": [6.45, 7.29, 10.11], "Hf20": [0.35, 4.66, 5.06], "N28": [-0.13, 3.6, 3.11], "N30": [10.09, 4.83, 6.72], "N31": [0.35, 5.05, 9.19], "N34": [0.42, 6.81, 5.38], "N38": [10.19, 7.65, 7.36], "O44": [6.2, 5.55, 2.83], "O47": [10.68, 1.86, 8.55], "O51": [9.15, 2.14, 4.6], "O56": [3.34, 4.91, 2.16], "O57": [9.33, 3.8, 10.45], "O60": [2.8, 3.51, 11.06], "O61": [8.24, -0.34, 4.78], "O62": [9.52, 10.38, 8.65], "O67": [8.76, 6.38, 9.41], "O68": [1.05, 5.71, 3.2], "O69": [9.16, 5.36, 3.39], "O74": [0.68, 2.75, 5.9], "O81": [8.76, 7.23, 5.37], "O82": [7.42, 7.87, 7.94], "O85": [10.62, 8.83, 4.54], "O89": [-0.15, 7.6, 2.12], "Si99": [10.31, 7.67, 5.63], "Sn110": [1.12, 4.75, 11.06]}}]}